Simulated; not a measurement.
{"formula": "Zn3Cr4(PO4)6", "space_group": "P-1", "property": "relaxed structure and formation energy", "method": {"name": "r²SCAN+U (U = 1 eV on Cr)", "program": "dft", "known_error": "On oxides and halides with a U in our tests, it missed measured formation enthalpies by 0.03 eV per atom and volumes by 1% on average. Its competing phases and elements may have used any of our builds. Put on one zero, their energies agreed within 0.13 meV per atom in nine of ten, but about one magnetic run in fifty ended in another state."}, "notes": ["A learned potential took the relaxation's first steps, and DFT finished it. No distortion of lower symmetry was looked for, except any that an order of spins or orbitals brings, so the crystal may be unstable against one.", "The hull is built from a list of measured and predicted phases of these elements, in the same method. Most of those were relaxed by a learned potential and then loosely by DFT, which in a few left the potential's cell as it was.", "The energies of the metals with a U, and of O₂, F₂ and Cl₂, each have a shift that is fitted to measured formation enthalpies.", "A label such as Zn1 counts that element's sites, in the structure's order.", "The formation energy is relative to hcp Zn, Cr's fitted energy, black P (measured enthalpies usually start from red P or else from white P, which lies higher) and O₂'s fitted energy.", "Our list of phases has no other structure of this formula, so none was compared.", "Its gap is called direct or indirect in the zone of the magnetic cell, which is twice as large as the crystal's primitive cell and folds its bands.", "In our tests on oxides, the gap in r²SCAN with a U missed measured ones by 0.5 eV on average, and was about as often too wide as too narrow.", "r²SCAN+U can choose the wrong magnetic order, or give one to a crystal that really has none."], "structure": {"cell": {"a": 6.293, "b": 7.837, "c": 9.277, "alpha": 105.43, "beta": 108.04, "gamma": 101.44}, "sites": [["Zn", "1a", 0, 0, 0], ["Zn", "2i", 0.2907, 0.8138, 0.2951], ["Cr", "2i", 0.0489, 0.7149, 0.5228], ["Cr", "2i", 0.3819, 0.4582, 0.1089], ["P", "2i", 0.0939, 0.5977, 0.8342], ["P", "2i", 0.2247, 0.1468, 0.7654], ["P", "2i", 0.3942, 0.2347, 0.3679], ["O", "2i", 0.0132, 0.187, 0.6554], ["O", "2i", 0.0718, 0.549, 0.6552], ["O", "2i", 0.1204, 0.5333, 0.1589], ["O", "2i", 0.1177, 0.7952, 0.9165], ["O", "2i", 0.2092, 0.9457, 0.702], ["O", "2i", 0.2234, 0.2003, 0.9393], ["O", "2i", 0.2472, 0.2865, 0.4642], ["O", "2i", 0.2745, 0.0356, 0.2397], ["O", "2i", 0.3151, 0.5445, 0.9194], ["O", "2i", 0.3677, 0.7564, 0.5051], ["O", "2i", 0.4473, 0.368, 0.2826], ["O", "2i", 0.4552, 0.2678, 0.7683]], "relaxed_in": "r²SCAN+U (U = 1 eV on Cr)", "before_relaxation": {"source": "a calculated one from the Open Quantum Materials Database", "space_group": "P-1", "cell": {"a": 6.3, "b": 7.847, "c": 9.275, "alpha": 105.36, "beta": 108.47, "gamma": 101.5}, "sites": [["Zn", "1a", 0, 0, 0], ["Zn", "2i", 0.2911, 0.8176, 0.2933], ["Cr", "2i", 0.0508, 0.7159, 0.5223], ["Cr", "2i", 0.3812, 0.4584, 0.1106], ["P", "2i", 0.0953, 0.5975, 0.8348], ["P", "2i", 0.2263, 0.1439, 0.7674], ["P", "2i", 0.3938, 0.2357, 0.3691], ["O", "2i", 0.0106, 0.1797, 0.6546], ["O", "2i", 0.0713, 0.5485, 0.6548], ["O", "2i", 0.1193, 0.5351, 0.1591], ["O", "2i", 0.1241, 0.7956, 0.9202], ["O", "2i", 0.2169, 0.9433, 0.7084], ["O", "2i", 0.2253, 0.198, 0.9424], ["O", "2i", 0.2479, 0.2847, 0.4667], ["O", "2i", 0.2718, 0.0384, 0.2352], ["O", "2i", 0.316, 0.5417, 0.9187], ["O", "2i", 0.3689, 0.7606, 0.5038], ["O", "2i", 0.454, 0.3746, 0.2899], ["O", "2i", 0.4557, 0.2654, 0.7684]]}}, "values": {"formation_energy_eV_per_atom": -2.39, "energy_above_hull_meV_per_atom": 0, "band_gap_eV": 2.85, "gap_is_direct": true, "least_direct_gap_eV": 2.85, "density_g_per_cm3": 4.05, "volume_Å3_per_atom": 10.79, "magnetic_order": "antiferromagnetic", "kind_of_order_is_decided_in_this_method": true, "net_moment_μB_per_formula_unit": 0.0, "dimensions_of_bonding": 3, "is_polar": false, "nearest_neighbours_Å": {"P–O": 1.49, "Cr–O": 1.89, "Zn–O": 1.95}, "neighbours": {"Zn1": "6 O (2 at 1.97, 2 at 2.20 and 2 at 2.26 Å) [ZnO₆ octahedron, uneven bonds, angles 83 to 97°]", "Zn2": "5 O at 1.95 to 2.10 Å [distorted ZnO₅ trigonal bipyramid]", "Cr1 and Cr2": "6 O at 1.89 to 2.09 Å [CrO₆ octahedron, angles 78 to 104°]", "P1, P2 and P3": "4 O at 1.49 to 1.57 Å", "O1, O3, O6, O10 and O12": "1 P at 1.55 to 1.57 Å, 1 Cr at 1.97 to 2.03 Å and 1 Zn at 2.02 to 2.20 Å", "O2 and O9": "1 P at 1.56 to 1.57 Å and 2 Cr at 2.00 to 2.09 Å", "O4": "1 P at 1.49 Å and 1 Zn at 1.97 Å (P–O–Zn 154°)", "O5, O7 and O11": "1 P at 1.50 to 1.51 Å and 1 Cr at 1.89 to 1.92 Å (P–O–Cr 145 to 154°)", "O8": "1 P at 1.55 Å and 2 Zn at 1.95 and 2.26 Å"}, "shortest_distances_of_other_pairs_Å": {"Cr–Cr": 2.98, "Zn–Cr": 3.13, "Zn–Zn": 3.61}, "lowest_mixture_of_other_formulas": [{"formula": "CrPO4", "space_group": "Imma", "share_of_atoms": 0.649, "formation_energy_eV_per_atom": -2.47, "structure_is_from": "the Materials Project"}, {"formula": "Zn3(PO4)2", "space_group": "C2/c", "share_of_atoms": 0.351, "formation_energy_eV_per_atom": -2.224, "structure_is_from": "the Materials Project"}], "energy_above_that_mixture_meV_per_atom": -6}, "notes_on_the_results": {"notes": ["Through its 6 O, Zn1 shares corners with 2 Zn (Zn–O–Zn 118°), 2 Cr and 6 P. Through its 5 O, Zn2 shares edges with 2 Cr, and corners with 1 Zn (Zn–O–Zn 118°) and 5 P. Through its 6 O, Cr1 shares edges with 1 Zn and 1 Cr, and corners with 6 P. Through its 6 O, Cr2 shares edges with 1 Zn and 1 Cr, and corners with 1 Zn and 6 P. Through its 4 O, P1 shares corners with 2 Zn and 5 Cr. Through its 4 O, P2 shares corners with 3 Zn and 4 Cr. Through its 4 O, P3 shares corners with 3 Zn and 3 Cr.", "Occupations of the d shells' natural orbitals, out of 1 for each spin, with U = 1 eV on Cr: Cr1, majority 0.98 × 3, 0.28, 0.26 and minority 0.22, 0.21, 0.10, 0.08 × 2; Cr2, majority 0.98 × 3, 0.28, 0.27 and minority 0.23, 0.21, 0.10, 0.09, 0.07."]}, "run_times": {"relaxation_and_ground_state": ["The learned potential PET-OMat, first guess at the structure, which DFT may not use (37 atoms): 18 s on 4 vCPUs (AMD EPYC).", "r²SCAN+U single point, 45 runs: from 11 s (37 atoms, 36 k-points, spin-polarised, light settings) to 80 s (37 atoms, 96 k-points, spin-polarised) on 16 vCPUs, summing to 18 min.", "r²SCAN+U relaxation, 3 runs (spin-polarised): from 36 s to 55 s (both of those: 37 atoms, 36 k-points, 5 steps) on 16 vCPUs (AMD EPYC), summing to 2.3 min.", "r²SCAN+U single point with band energies, 2 runs (74 atoms, 48 k-points, spin-polarised): 78 s (bands at 29 k-points) and 2.9 min (bands at 88 k-points) on 16 vCPUs (AMD EPYC).", "Together these used 6.5 vCPU-hours."]}}